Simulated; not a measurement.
{"formula": "C13H16N2O5", "space_group": "P-1", "property": "spin–orbit splittings at the band edges", "method": {"name": "r²SCAN with spin–orbit coupling", "program": "dft", "known_error": "In our tests on 11 semiconductors with no atom heavier than tellurium, r²SCAN's split-off energies were typically 5% under the measured ones (in Carrier and Wei, arXiv:cond-mat/0403409), while its gaps are usually too narrow, and its spin splittings have had only one test against measurement (Sakano et al., arXiv:1205.3005)."}, "notes": ["The bands, and so the gap, were made self-consistent with spin–orbit coupling, with no atom moved.", "The crystal has an inversion, which with time reversal keeps every level twofold, so no band's spins are split.", "Coordinates of k are in the reciprocal axes of the conventional cell.", "The remaining notes are on the crystal's structure and ground state.", "In a crystal of molecules, the gap in r²SCAN+rVV10 was typically 35 to 45% narrower than by G₀W₀ in our tests."], "caution": "The crystal's structure or ground state is in some doubt; see the notes after the results.", "values": {"r²SCAN_gap_without_the_coupling_eV": 2.49, "r²SCAN_gap_with_the_coupling_eV": 2.49, "valence_top_at": "zone-boundary point k = (0.5, 0, 0)", "conduction_bottom_at": "zone-boundary point k = (0.5, 0, 0)", "valence_spin_splitting_meV": 0, "valence_spin_splitting_coefficient_α_eV_Å": 0, "conduction_spin_splitting_meV": 0, "conduction_spin_splitting_coefficient_α_eV_Å": 0}, "structure": {"cell": {"a": 7.09, "b": 8.675, "c": 11.165, "alpha": 82.03, "beta": 82.51, "gamma": 67.55}, "sites": [["C", "2i", 0.1494, 0.2872, 0.2804], ["C", "2i", 0.1895, 0.105, 0.3099], ["C", "2i", 0.1948, 1.0073, 0.2207], ["C", "2i", 0.2287, 0.2263, 0.708], ["C", "2i", 0.2423, 0.3233, 0.9069], ["C", "2i", 0.2289, 0.0276, 0.4288], ["C", "2i", 0.2618, 0.1744, 0.8417], ["C", "2i", 0.2634, 0.081, 0.6366], ["C", "2i", 0.238, 0.8352, 0.2427], ["C", "2i", 0.249, 0.7333, 0.145], ["C", "2i", 0.2655, 0.8563, 0.4551], ["C", "2i", 0.2695, 0.7655, 0.362], ["C", "2i", 0.2751, 0.7207, 0.9345], ["H", "2i", 0.0171, 0.3649, 0.336], ["H", "2i", 0.0738, 0.3187, 0.6967], ["H", "2i", 0.0851, 0.4147, 0.9099], ["H", "2i", 0.1195, 0.3263, 0.1857], ["H", "2i", 0.1518, 0.1181, 0.884], ["H", "2i", 0.1528, 0.6717, 0.9456], ["H", "2i", 0.1662, 0.0655, 0.1291], ["H", "2i", 0.1883, 0.2513, 0.4891], ["H", "2i", 0.2865, 0.2852, 0.9998], ["H", "2i", 0.2819, 0.3153, 0.2953], ["H", "2i", 0.2967, 0.7957, 0.5454], ["H", "2i", 0.2647, 0.808, 0.8537], ["H", "2i", 0.3306, 0.2907, 0.6662], ["H", "2i", 0.3406, 0.3876, 0.8595], ["H", "2i", 0.4125, 0.0753, 0.8505], ["H", "2i", 0.423, 0.617, 0.9308], ["O", "2i", 0.1945, 0.5391, 0.4576], ["O", "2i", 0.2505, 0.5912, 0.1621], ["O", "2i", 0.2578, 0.8148, 0.0351], ["O", "2i", 0.3186, 0.9356, 0.6806], ["O", "2i", 0.4963, 0.4905, 0.3641], ["N", "2i", 0.2278, 0.1274, 0.5159], ["N", "2i", 0.3236, 0.5838, 0.3953]], "relaxed_in": "r²SCAN+rVV10", "starting_structure": "a measured one from the Crystallography Open Database"}, "ground_state": {"method": "r²SCAN+rVV10", "program": "dft", "energy_above_hull_meV_per_atom": 261, "magnetic_order": "none"}, "notes_on_the_results": {"notes": ["Without the coupling, neither edge is a threefold level that lies clear of the other bands, so no split-off energy is given.", "The remaining notes are on the crystal's structure and ground state.", "Its volume ends 9% smaller and its cell's a ends 7% shorter than in the measured structure from which it began. The calculation leaves out thermal and zero-point expansion."]}, "run_times": {"this_property": ["r²SCAN single point, 2 runs (72 atoms): 12 s (18 k-points) and 37 s (80 k-points) on 16 vCPUs (Intel Xeon).", "r²SCAN single point with band energies, 3 runs (72 atoms, 18 k-points): from 13 s (bands at 15 k-points) to 42 s (bands at 96 k-points) on 16 vCPUs (Intel Xeon), summing to 90 s.", "r²SCAN+SOC single point with band energies (72 atoms, 18 k-points, with a search for the band edges over many further k-points): 45 s on 16 vCPUs (Intel Xeon).", "Together these used 49 vCPU-minutes."]}}